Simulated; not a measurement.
{"formula": "ZrS2", "space_group": "P-3m1", "property": "point defect", "of": {"defect": "Ni on Zr's site"}, "method": {"name": "HSE06 supercell at one k-point, with the atoms held where r²SCAN+rVV10 left them after a search in PBEsol, and corrected for its size", "program": "VASP 6.6.1, with our DFT code for the band gap and the permittivities, and pydefect 0.10.1 for the correction", "known_error": "Twelve levels of V to Ni in five semiconductors, none an oxide or halide, lay 0.2 eV too near the valence band on average and up to 0.75."}, "notes": ["Charges from 0 to −4 were calculated, in a supercell of 54 atoms whose images lie 11.0 Å apart. There, at one mean-value k-point, away from Γ, VASP relaxed 26 defect structures with PBEsol, and then, with r²SCAN+rVV10, the best at each charge that the defect held. A relaxation stops, often at its first step in the second functional, once it is predicted to gain under 4 meV more in the first or 8 meV in the second, and that gain is counted. One that runs out of steps may have up to 50 meV left. The size correction (after Kumagai and Oba) uses a static permittivity of 6 to 43 by axis.", "Only the nearest neighbours are listed, so longer bonds may be left out.", "The remaining notes are on the crystal's structure and ground state.", "A crystal with this formula and space group has been made, but this one began from another, predicted structure, and needn't have the same arrangement of atoms.", "The gap in r²SCAN+rVV10 is typically 20 to 30% too narrow, by our tests."], "caution": "Some of these results are doubtful; see the notes after them.", "values": {"host_band_gap_eV": 1.68, "stable_charges": [0, -1, -2], "further_charges_may_be_stable": true, "transition_levels": [{"charges": "0/-1", "above_valence_band_eV": 0.5, "below_conduction_band_eV": 1.17}, {"charges": "-1/-2", "above_valence_band_eV": 0.81, "below_conduction_band_eV": 0.86}]}, "structure": {"cell": {"a": 3.674, "c": 5.862}, "sites": [["Zr", "1a", 0, 0, 0], ["S", "2d", "1/3", "2/3", 0.2461]], "relaxed_in": "r²SCAN+rVV10", "starting_structure": "a guess, made by putting other elements into another crystal's structure, and relaxing or resizing it with learned potentials"}, "ground_state": {"method": "r²SCAN+rVV10", "program": "our DFT code", "energy_above_hull_meV_per_atom": 0, "magnetic_order": "none"}, "notes_on_the_results": {"notes": ["VASP then ran HSE06 on three of the defect's structures and on the perfect cell, with the atoms held. Those are the states that were stable in r²SCAN or might become so, with any other spin that lay lowest in PBEsol but that neither of the two could hold, and the hybrid hasn't tested any other charge. The valence-band top is the perfect cell's highest level, moved by r²SCAN's step from its k-point to the true top, and the gap of 1.7 eV is HSE06's by our DFT code.", "As the Fermi level rises through the gap, the defect's charge goes from 0 to −1, then −2. (0/−1) lies 0.50 eV above the valence-band top and 1.17 eV below the conduction-band bottom. (−1/−2) lies 0.81 eV above the valence-band top and 0.86 eV below the conduction-band bottom. No positive state was found to be stable in the gap.", "Counting from the valence-band top, the study from r²SCAN+rVV10's energies, in the same gap, has (0/−1) at 0.79 eV; (−1/−2) at 1.08 eV.", "At a charge of −2, with two unpaired electrons and 83% of the atoms' spin on one Ni, it has 6 S at 2.51 Å, where Zr had 6 S at 2.57 Å. At a charge of −1, with one unpaired electron and 75% of the atoms' spin on one Ni, it has 6 S at 2.33 to 2.57 Å, where Zr had 6 S at 2.57 Å. At a charge of 0, it has 6 S at 2.34 Å, where Zr had 6 S at 2.57 Å.", "Where Ni has a partly filled d or f shell, its levels are less sure, since its structures and spins come from semilocal functionals, and a hybrid too can misplace such a shell. No run was made at a positive charge, since the search stops where PBEsol shows no level of the defect's own for more holes, so such a state isn't ruled out.", "The remaining notes are on the crystal's structure and ground state.", "The crystal's relaxation began in space group P-3m1 with 9 atoms in the primitive cell, and ended within 0.03 Å of a smaller cell in that group."]}, "run_times": {"this_property": ["Our DFT code, r²SCAN single point, 2 runs (3 atoms): 3 s (144 k-points) and 4 s (700 k-points) on 4 vCPUs (AMD EPYC).", "Our DFT code, r²SCAN single point with band energies, 2 runs (3 atoms, 144 k-points): 4 s (bands at 41 k-points) and 6 s (bands at 127 k-points) on 4 vCPUs (AMD EPYC).", "Our DFT code, HSE06 single point with band energies (3 atoms, 288 k-points, bands at 3 k-points): 15 s on 16 vCPUs (Intel Xeon).", "Our DFT code, r²SCAN single point with band energies (3 atoms, 288 k-points, bands at 4 k-points): 4 s on 4 vCPUs (Intel Xeon).", "Our DFT code, r²SCAN DFPT Γ-point phonons, permittivity and Born charges with their ground state (3 atoms, 288 k-points, further k-points of its own for the field's response): 17 s on 4 vCPUs (Intel Xeon).", "pydefect, finite-size charge corrections, 29 runs: 2 to 4 s each on 4 vCPUs, summing to 69 s.", "Its runs, timed or not, include those on the perfect crystal, and the semilocal search for the defect's structures."]}}